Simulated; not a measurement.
{"formula": "Sr2ZnSi2O7", "space_group": "P-42_1m", "property": "Seebeck coefficient against doping and temperature", "of": {"carriers": "electrons"}, "method": {"name": "Boltzmann equation at a constant relaxation time, on r²SCAN's bands with spin–orbit coupling", "program": "The DFT code and BoltzTraP2 26.3.1", "known_error": "In our only tests with gaps over 1 eV in r²SCAN, on three oxides and TiCoSb, whose gaps reach 2.2 eV, it fell short of all 14 measured coefficients, typically by a third. Our checks add no k-points between the lines that a note describes, so a value can occasionally be off by several times what they show, above all where many bands cross near an edge, as in a supercell."}, "notes": ["Each mass is that of one parabolic band with as many electrons and the same conductivity or Seebeck coefficient.", "The values without an axis are for grains of all orientations side by side.", "While one sign of carrier conducts, the coefficient depends on how the relaxation time changes with energy, and not on its length. The second set of values has scattering in proportion to the density of states, which in doped crystals missed measurements by more, nearly always falling short, and sometimes had the wrong sign.", "The highest power factor is sought among the dopings of 10¹⁷ to 10²¹ per cm³ that give the coefficient the carriers' own sign, and leave the Fermi level within 0.5 eV of the gap.", "Doping only moves the Fermi level in the static crystal's bands, which is crude at 10²¹ per cm³. Phonon drag and polarons are left out, and whether the crystal can be so doped or so heated isn't calculated.", "The remaining notes are on the crystal's structure and ground state.", "The gap in r²SCAN is typically 20 to 30% too narrow, by our tests."], "caution": "Some of these results are doubtful; see the notes after them.", "values": {"net_doping_per_cm3": [1e+18, 1e+19, 1e+20, 1e+21], "seebeck_coefficient_microvolt_per_K": {"300 K": [-391, -201, -62, null], "600 K": [-481, -286, -115, null], "900 K": [-535, -338, -156, null]}, "seebeck_coefficient_with_scattering_by_density_of_states_microvolt_per_K": {"300 K": [-346, -161, -39, null], "600 K": [-434, -240, -79, null], "900 K": [-485, -289, -113, null]}, "seebeck_coefficient_by_axis_microvolt_per_K": {"a": {"300 K": [-391, -202, -62, null], "600 K": [-481, -286, -115, null], "900 K": [-535, -338, -156, null]}, "c": {"300 K": [-391, -201, -62, null], "600 K": [-481, -286, -115, null], "900 K": [-534, -337, -155, null]}}, "conductivity_over_relaxation_time_1e18_per_ohm_m_s": {"300 K": [0.062, 0.61, 5.9, null], "600 K": [0.06, 0.6, 5.8, null], "900 K": [0.058, 0.58, 5.6, null]}, "conductivity_over_relaxation_time_by_axis_1e18_per_ohm_m_s": {"a": {"300 K": [0.064, 0.64, 6.1, null], "600 K": [0.063, 0.62, 6.0, null], "900 K": [0.061, 0.61, 5.9, null]}, "c": {"300 K": [0.056, 0.56, 5.3, null], "600 K": [0.054, 0.54, 5.2, null], "900 K": [0.053, 0.53, 5.1, null]}}, "fermi_level_above_the_conduction_band_bottom_eV": {"300 K": [-0.05, 0.02, 0.17, null], "600 K": [-0.16, -0.03, 0.15, null], "900 K": [-0.29, -0.1, 0.13, null]}, "conductivity_mass_in_electron_masses": {"300 K": [0.46, 0.46, 0.48, null], "600 K": [0.47, 0.47, 0.49, null], "900 K": [0.48, 0.49, 0.5, null]}, "seebeck_mass_in_electron_masses": {"300 K": [0.45, 0.45, 0.46, null], "600 K": [0.45, 0.46, 0.46, null], "900 K": [0.46, 0.46, 0.46, null]}, "highest_power_factor_over_relaxation_time_1e10_W_per_m_K2_s": {"300 K": 2.8, "600 K": 7.7, "900 K": 14}, "doping_at_that_power_factor_per_cm3": {"300 K": 3e+19, "600 K": 8e+19, "900 K": 1e+20}, "seebeck_coefficient_at_that_power_factor_microvolt_per_K": {"300 K": -133, "600 K": -132, "900 K": -136}, "gap_of_these_bands_eV": 4.59}, "structure": {"cell": {"a": 8.002, "c": 5.169}, "sites": [["Sr", "4e", 0.1655, 0.6655, 0.4931], ["Zn", "2a", 0, 0, 0], ["Si", "4e", 0.3613, 0.8613, 0.0529], ["O", "2c", 0, 0.5, 0.8393], ["O", "4e", 0.3603, 0.8603, 0.7432], ["O", "8f", 0.0799, 0.1903, 0.8012]], "relaxed_in": "r²SCAN", "starting_structure": "a calculated one from the Materials Project"}, "ground_state": {"method": "r²SCAN", "program": "dft", "energy_above_hull_meV_per_atom": 0, "magnetic_order": "none"}, "notes_on_the_results": {"notes": ["The bands have a gap of 4.59 eV, against a gap of 4.59 eV without spin–orbit coupling.", "Within 0.3 eV of their bottom, the conduction bands have minima at Γ (one valley).", "The sums count the calculated bands' states within 1.2 eV of the band edges, with BoltzTraP2's limit on the Fermi function's argument (fd._FD_XMAX) set to 60. For the second set, our script finds the mean squared velocity at each energy in bins of 0.005 meV, on up to eight randomly shifted k-meshes.", "BoltzTraP2 interpolated the bands from 229 k-points that symmetry leaves distinct, and misses further points near the edges by about 1 meV. The crystal's lattice planes lie up to 8.0 Å apart, so each k-point near a band edge was put on a line of 20 across the zone, at right angles to those planes. As a check, the sums were repeated with lines of half as many, with other random shifts. That changes the given tables of Seebeck coefficients and conductivities by 2% or less, with a coefficient's size taken as at least 86 μV/K and at most 500.", "A null Seebeck coefficient at one doping is where the Fermi level would lie over 0.5 eV beyond the gap, which wasn't calculated."]}, "run_times": {"this_property": ["r²SCAN+SOC single point with band energies, 3 runs (24 atoms, 24 k-points): from 34 s (bands at 24 k-points) to 6.7 min (bands at 189 k-points) on 16 vCPUs, summing to 8.2 min.", "r²SCAN+SOC single point with band energies (24 atoms, 24 k-points, bands at 5 k-points): 49 s on 4 vCPUs (Intel Xeon 6975P-C).", "BoltzTraP2, band interpolation and Boltzmann transport, 2 runs (24 atoms, 30 bands): 27 s (125 irreducible k-points) and 30 s (229 irreducible k-points) on 4 vCPUs (AMD EPYC).", "BoltzTraP2, band interpolation and search for valleys (24 atoms, 30 bands, 46 irreducible k-points): 2 s on 4 vCPUs (Intel Xeon).", "Together these used 2.3 vCPU-hours."]}}